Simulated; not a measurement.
{"formula": "La5Au2Ga", "space_group": "I4/mcm", "property": "magnetic ground state among collinear orders", "method": {"name": "r²SCAN", "program": "dft", "known_error": "On metals with no moment on V to Ni or in an f shell in our tests, it told rightly whether a magnet has a net moment or is an antiferromagnet in 4 of 7, gave moments to 7 of 18 that have no magnetic order, and made weak magnets' moments several times too large. Its competing phases and elements may have used any of our builds. Put on one zero, their energies agreed within 0.13 meV per atom in nine of ten, but about one magnetic run in fifty ended in another state."}, "notes": ["The moments are spins alone, and a site's is that within a sphere whose radius is about 0.4 of its atom's shortest bond.", "A label such as La1 counts that element's sites, in the structure's order.", "The values with spin–orbit coupling rest on a further run, with no atom moved and the spins started along c. All the others leave it out.", "The polarisation is averaged over about 0.1 eV."], "caution": "Some of these results are doubtful; see the notes after them.", "structure": {"cell": {"a": 8.398, "c": 13.462}, "sites": [["La", "4c", 0, 0, 0], ["La", "16l", 0.1612, 0.6612, 0.149], ["Au", "8h", 0.3682, 0.8682, 0], ["Ga", "4a", 0, 0, 0.25]], "relaxed_in": "r²SCAN", "starting_structure": "a calculated one from the Alexandria database"}, "values": {"magnetic_order": "ferromagnetic", "kind_of_order_is_decided_in_this_method": false, "net_moment_μB_per_formula_unit": 0.95, "magnetisation_T": 0.047, "site_moments_μB": {"La1": -0.03, "La2": 0.1}, "spin_polarisation_at_fermi_level_percent": 8, "with_spin_orbit": {"net_spin_moment_μB_per_formula_unit": 0.96}, "without_it_on_the_same_k_points": {"net_spin_moment_μB_per_formula_unit": 1.01}, "list_of_orders": [{"order": "parallel spins", "energy_meV_per_magnetic_atom": 0}, {"order": "no moments", "energy_meV_per_magnetic_atom": 9.9}]}, "ground_state": {"method": "r²SCAN", "program": "dft", "energy_above_hull_meV_per_atom": 35}, "notes_on_the_results": {"notes": ["A rougher run with slight opposed spins ended close enough in energy to parallel spins that those may not be the lowest, so the kind of order isn't decided.", "By their coarse meshes of k-points, the list's energies can be several meV off.", "DFT often gives a metal weak moments that the real one lacks, so this one's may not be real.", "This is the lowest state found from seven collinear starts. The list's distances and energies, per magnetic atom, are from rougher runs with fewer k-points, on the structure relaxed from parallel spins. With the two compared states relaxed and with the full k-points, the best other state lies 10.0 meV per magnetic atom higher. One rougher run, whose opposed spins are slight within the atomic spheres, ended 4.8 meV per magnetic atom above parallel spins, and isn't counted among the other states. So parallel spins may lead by less or not at all. The atoms that count as magnetic here are 4/5 of the La."]}}